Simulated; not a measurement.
{"formula": "K3Ce2DySe6", "space_group": "C2/m", "property": "orbital make-up of the electronic states", "method": {"name": "r²SCAN+rVV10, with Löwdin's projections of the states", "program": "our DFT code", "known_error": "In our tests on 61 crystals, our DFT code and VASP agreed within 0.05 eV on a centre and 1 point on a share nine times in ten, but another choice of orbitals often changes a share by 10 to 60% of itself, and typically moves a centre by 0.1 eV, or by 0.3 for an early metal's d and 0.7 for a metal's p."}, "notes": ["Our DFT code projects the states on free atoms' orbitals, made orthogonal by Löwdin's method, and our own script averages over energy, so counts and shares are approximate.", "A shell's centre is the mean energy of the middle 80% of its filled states, over all its element's atoms, and its marks are the means around their 10% and 90% points. Its count includes its share of the bonds, so a formally empty shell has one too.", "Energies are from the valence-band top, and states are counted down to −12 eV, or −17 for K 3p, Ce 5d, Dy 5d and Se 4p. A shell may have gaps between its marks, so its centre is a mean and needn't be a level. Weight in a distant band can pull a mark far out, and the centre too.", "The shares of the highest filled and the lowest empty state are means over any states that are degenerate with them. Those within 0.3 eV can differ, since a flatter band nearby can outweigh that state.", "The rest of the states lies in shells that aren't named, such as most elements' outer s, or in no orbital, as between the atoms. Most metals' empty p shells aren't projected on, so their neighbours' counts and shares take in part of that weight.", "The d shells of Ce and Dy are wide enough to take in part of the neighbours' states, so their weight in the filled states can be too high.", "These states are calculated without spin–orbit coupling, which would split Ce 4f and Se 4p.", "The remaining notes are on the crystal's structure and ground state.", "Dy is calculated as trivalent, with its 4f electrons held in the core, so their moment and levels are left out. Its PAW file is pslibrary's, regenerated with an added f projector that was set by agreement with VASP.", "r²SCAN leaves the 4f electron of trivalent Ce at the Fermi level, which can make an insulator a metal. A partly filled 4f shell has several states in r²SCAN, and a calculation can end in one that is up to 0.1 eV per atom above the lowest.", "r²SCAN+rVV10 can choose the wrong magnetic order, or give one to a crystal that really has none."], "caution": "The crystal's structure or ground state is in some doubt; see the notes after the results.", "structure": {"cell": {"a": 7.449, "b": 12.902, "c": 7.942, "beta": 108.24}, "sites": [["K", "2a", 0, 0, 0], ["K", "4g", 0, 0.3316, 0], ["Ce", "4h", 0, 0.1665, 0.5], ["Dy", "2d", 0, 0.5, 0.5], ["Se", "4i", 0.2472, 0, 0.7118], ["Se", "8j", 0.2323, 0.3382, 0.7114]], "relaxed_in": "r²SCAN+rVV10", "starting_structure": "a calculated one from the Alexandria database"}, "values": {"filled_shells": {"K 3p": {"electrons_per_atom": 6.0, "centre_eV": -14.38, "lower_mark_eV": -14.5, "upper_mark_eV": -14.2}, "Ce 5d": {"electrons_per_atom": 1.7, "centre_eV": null, "lower_mark_eV": null, "upper_mark_eV": -2.4}, "Ce 4f": {"electrons_per_atom": 1.2, "centre_eV": -0.21, "lower_mark_eV": -2.1, "upper_mark_eV": 0.0}, "Dy 5d": {"electrons_per_atom": 1.8, "centre_eV": null, "lower_mark_eV": null, "upper_mark_eV": -2.5}, "Se 4p": {"electrons_per_atom": 4.8, "centre_eV": -2.71, "lower_mark_eV": -3.7, "upper_mark_eV": -1.9}}, "shares_within_0.3_eV_of_the_valence_band_top_percent": {"Ce 4f": 99}, "shares_within_0.3_eV_of_the_conduction_band_bottom_percent": {"Ce 4f": 84, "Ce 5d": 6, "Dy 5d": 4, "Se 4p": 3, "the rest": 3}, "shares_of_the_highest_filled_state_percent": {"Ce 4f": 100}, "shares_of_the_lowest_empty_state_percent": {"Ce 5d": 51, "Dy 5d": 24, "Se 4p": 7, "Ce 4f": 2, "the rest": 16}}, "ground_state": {"method": "r²SCAN+rVV10", "program": "our DFT code", "energy_above_hull_meV_per_atom": 4, "magnetic_order_without_the_4f_moments_of_Dy": "antiferromagnetic", "kind_of_order_is_decided_in_this_method": false}, "notes_on_the_results": {"notes": ["Part of Ce 5d lies far down, among the s bands, which pull its lower mark down to −11.7 eV, and can pull its centre too, which comes out at −3.82 eV, so neither is given as a value.", "Part of Dy 5d lies far down, among the s bands, which pull its lower mark down to −11.5 eV, and can pull its centre too, which comes out at −3.75 eV, so neither is given as a value.", "The highest energy at which K 3p holds most of the states is −14.26 eV, and the next band begins 0.95 eV above that.", "The remaining notes are on the crystal's structure and ground state.", "The magnetic order is undecided, since the lowest states are too close to rank with confidence.", "The gap depends on the order: in r²SCAN+rVV10 and on the same k-points, another state, with a net moment of 2.0 μB per formula unit, has a gap that is 0.09 eV narrower.", "Beside the open 4f shell of trivalent Ce, the gap in r²SCAN+rVV10 usually opens at the 4f levels, and one of this size was typically a third of HSE06's in our tests."]}, "run_times": {"this_property": ["Our DFT code, r²SCAN+rVV10 single point with density of states (12 atoms, 4×4×4 k-mesh, 648-point k-mesh for the density of states, spin-polarised): 2.1 min on 16 vCPUs (AMD EPYC)."]}}